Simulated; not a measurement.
{"formula": "Ca2TiMoO6", "space_group": "P2_1/c", "property": "refractive index and optical absorption", "method": {"name": "r²SCAN+U by independent particles, moved to HSE06's gap, without excitons, local fields, phonons or spin–orbit coupling", "program": "dft", "known_error": "We have no test on magnets, and in our tests on 54 other crystals with direct gaps over 1.2 eV, it missed the refractive index measured below the gap by 3% on average."}, "notes": ["In a magnet one shift for all transitions is crude, and those within an ion's own shell, which colour many such crystals, are missing. Its magnetic order, with its orbitals, has less symmetry than the given structure, and so adds to any difference between polarisations. Domains, or warmth, would average that part out.", "The onsets share the error of HSE06's gap. In our one test on a magnet of a 4d or 5d metal HSE06's gap was about 2 eV wider than the measured one, and in 44 magnetic insulators of 3d metals it missed by 0.7 eV on average.", "The remaining notes are on the crystal's structure and ground state.", "The gap in r²SCAN+U may be too narrow, but a U on Mo or W can also open a gap in a crystal that is really a metal.", "r²SCAN+U can choose the wrong magnetic order, or give one to a crystal that really has none."], "caution": "Some of these results are doubtful; see the notes after them.", "values": {"refractive_index_at_long_wavelengths": 2.44, "electronic_permittivity": 5.98, "refractive_index_at_589_nm": 2.53, "refractive_index_at_589_nm_by_polarisation": {"at 40° from a": 2.34, "nearly perpendicular to the ab plane": 2.46, "at 40° from b": 2.77}, "birefringence_at_long_wavelengths": 0.099, "birefringence_at_589_nm": 0.424, "abbe_number": null, "onset_of_direct_absorption_at_1_per_μm_eV": 1.59, "onset_above_band_gap_eV": 0.44, "onset_of_direct_absorption_at_10_per_μm_eV": 1.68, "direct_absorption_at_589_nm_per_μm": 0.58, "efficiency_of_an_ideal_solar_cell_0.5_μm_thick_by_direct_absorption_percent": 19.0}, "structure": {"cell": {"a": 5.43, "b": 5.557, "c": 9.441, "beta": 125.55}, "sites": [["Ca", "4e", 0.2624, 0.048, 0.7489], ["Ti", "2a", 0, 0, 0], ["Mo", "2d", 0.5, 0, 0.5], ["O", "4e", 0.1597, 0.0254, 0.2476], ["O", "4e", 0.2448, 0.7167, 0.0489], ["O", "4e", 0.3388, 0.2065, 0.0454]], "relaxed_in": "r²SCAN+U (U = 1.4 eV on Ti and 2.7 eV on Mo)", "starting_structure": "a guess, made by putting other elements into a known structure and scaling its cell"}, "ground_state": {"method": "r²SCAN+U", "program": "dft", "energy_above_hull_meV_per_atom": 4, "magnetic_order": "antiferromagnetic"}, "notes_on_the_results": {"notes": ["Every transition is moved up by 0.09 eV, which makes the least direct gap 1.31 eV, as in HSE06. The band gap in HSE06 is 1.15 eV, and without phonons nothing is absorbed between the two.", "The transition across r²SCAN+U's least direct gap is forbidden or nearly so: its Kane energy 2|p|²/m is under 0.01 eV. The first transition at that point whose mean Kane energy is 1 eV or more lies 1.96 eV higher.", "Some polarisation reaches 1 per μm at 1.58 eV, and at 2.34 eV all of them do, a spread of 0.77 eV. The first polarisation lies at 46° from c and the last at 38° from b, 74° apart. In between, the strongest absorption falls back to 0.36 per μm, at 2.16 eV.", "Up to 8 eV, the mean ε₂, smoothed by 0.1 eV, has peaks of 2.7 at 1.7 eV, 4.8 at 2.7 eV and 6.8 at 5.0 eV.", "Light of 589 nm lies above the direct gap, so the index there is the real part of a complex one, which we haven't tested and which can change fast with the wavelength. The mean index rises by 0.6377 from 656 to 486 nm, for an Abbe number of 2.4, which doesn't count, since the crystal absorbs at or near those wavelengths.", "Sunlight (AM1.5G) offers 42.3 mA/cm² above the band gap of 1.15 eV, of which a film 500 nm thick on a mirror, with no reflection at its front, absorbs 24.4 by direct transitions. With only the radiative loss of a perfect absorber with that gap, a film's efficiency would be 19.0%.", "HSE06 can hold up moments and open a false gap in a compound of a 4d or 5d metal that is really a metal, as many ruthenates and molybdates are."]}, "run_times": {"this_property": ["HSE06 single point, 2 runs (40 atoms, 16 k-points, spin-polarised): 69 to 76 s each on 32 vCPUs (AMD EPYC).", "PBEsol+U single point, 2 runs (40 atoms, 8 k-points, spin-polarised): 19 to 22 s each on 4 vCPUs (AMD EPYC).", "PBEsol+U search for the lowest filling of the orbitals (40 atoms, 8 k-points, spin-polarised, light settings): 3.4 min on 4 vCPUs (AMD EPYC).", "r²SCAN+U single point with independent-particle optics (40 atoms, 96 k-points, 350 bands, k·p interpolation between the k-points, spin-polarised): 4.9 min on 16 vCPUs (AMD EPYC).", "r²SCAN+U single point with independent-particle optics (40 atoms, 96 k-points, 1 k-point for the optics, 130 empty bands, spin-polarised): 2.7 min on 16 vCPUs (AMD EPYC).", "Together these used 3.6 vCPU-hours."]}}